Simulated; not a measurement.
{"formula": "K2NaRuCl6", "space_group": "C2/m", "property": "magnetic ground state among collinear orders", "method": {"name": "r²SCAN+rVV10", "program": "dft", "known_error": "On insulators without a U in our tests, it told rightly whether a magnet has a net moment or is an antiferromagnet in 124 of 135, missed measured ordered moments by 0.4 μB on average, and gave an order to 9 of 22 that really have none. Its competing phases and elements may have used any of our builds. Put on one zero, their energies agreed within 0.13 meV per atom in nine of ten, but about one magnetic run in fifty ended in another state."}, "notes": ["The moments are spins alone, and a site's is that within a sphere whose radius is about 0.4 of its atom's shortest bond. That holds only a third to three quarters of a 4d or 5d ion's spin.", "Without a U, the gap in r²SCAN+rVV10 of a compound with moments on an open d shell can be several times too narrow."], "caution": "Some of these results are doubtful; see the notes after them.", "values": {"magnetic_order": "ferromagnetic", "kind_of_order_is_decided_in_this_method": false, "net_moment_μB_per_formula_unit": 1.0, "magnetisation_T": 0.047, "site_moments_μB": {"Ru": 0.74}, "list_of_orders_from_another_structure_or_filling": [{"order": "spins opposed in 7/12 of the Ru–Ru pairs at 7.05 Å", "energy_meV_per_magnetic_atom": -117}, {"order": "spins opposed in half of the Ru–Ru pairs at 7.05 Å", "energy_meV_per_magnetic_atom": -117}, {"order": "spins opposed in 2/3 of the Ru–Ru pairs at 7.05 Å", "energy_meV_per_magnetic_atom": -85}, {"order": "parallel spins", "energy_meV_per_magnetic_atom": 0}]}, "structure": {"cell": {"a": 11.988, "b": 6.938, "c": 7.22, "beta": 124.8}, "sites": [["K", "4i", 0.2456, 0, 0.7419], ["Na", "2a", 0, 0, 0], ["Ru", "2d", 0, 0.5, 0.5], ["Cl", "4i", 0.2678, 0, 0.1912], ["Cl", "8j", 0.0428, 0.2601, 0.3147]], "relaxed_in": "r²SCAN+rVV10", "starting_structure": "a calculated one from the Alexandria database"}, "ground_state": {"method": "r²SCAN+rVV10", "program": "dft", "energy_above_hull_meV_per_atom": 22}, "notes_on_the_results": {"notes": ["By their coarse meshes of k-points, the list's energies can be several meV off.", "The crystal's relaxation began in space group Fm-3m with 10 atoms in the primitive cell, and didn't keep that symmetry.", "The magnetic order is undecided, since the lowest states are too close to rank with confidence. One of them has opposed spins and no net moment, and the values are for another.", "This is the lowest state found from nine collinear starts. The list's distances and energies, per Ru, are from rougher runs with fewer k-points, on the structure to which parallel spins first relaxed. With the two compared states relaxed and with the full k-points, the best other state lies 0.1 meV per Ru higher. The gap depends on the order: in r²SCAN+rVV10 and on the same k-points, another state, with opposed spins and no net moment, has a gap that is 0.15 eV wider. The list leaves out the state without moments, which lies at +133. In the list, the state at 0 is a metal.", "Parallel spins gain 260 meV per Ru on leaving the crystal's symmetry, under which the electrons share a degenerate level's orbitals equally. That comes from filling some of those orbitals rather than others, together with the distortion, and mostly from the filling if the atoms hardly move.", "The list is from before parallel spins gained 260 meV per Ru, so its differences hold much of that gain, and aren't couplings of the spins.", "The ground state leaves out spin–orbit coupling, which is strong on Ru, and can change or remove the moments, and with them the order and any gap."]}}